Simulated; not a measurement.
{"subject": "A step of wet etching: the Si–O bond of SiF₃–OSi(OH)₃, attacked in water by H₃PO₄, with no further water molecules", "context": "The cluster is a free molecule that stands for one site of SiO₂, with no lattice to hold it. The etchant is met in hot phosphoric acid. Clusters and etchants are crossed systematically, so this needn't be a workable etch, and one step's rate isn't a film's etch rate.", "cluster_smiles": "O[Si](O)(O)[O:2][Si:1](F)(F)F", "etchant_smiles": "[OH:3]P(O)(O)=O", "numbered_atoms": "1 is the centre, 2 leaves it, and 3 or an atom like it attacks. Protons on N, O, S and halogens are free to move, so the names are of the starting forms.", "total_charge": 0, "method": {"search": "A learned potential (OrbMol-v2), with a correction for the solvent that we fitted to DFT, searched at random for the complexes, intermediates and saddles, with protons passing directly or by way of the other molecules. It kept only paths on which the named etchant breaks the named bond, though a water may bind the centre too, and which leave the cluster's other bonds whole. So an attack by another of the molecules, on another bond or on a capping group may be faster. Most of that search ran on a quicker network that we taught to copy the potential, which then refined the lowest. All structures are closed shells, so no path by way of radicals, or of the solid's own electrons and holes, was searched.", "structures_and_vibrations": "B3LYP-D4 in PySCF, in a C-PCM continuum of water with SMD's radii (but at least 2 Å for metals), then converged the lowest candidates, followed each saddle downhill to both its ends by relaxations in short steps, and gave the vibrations, by differences of its forces. Its basis is def2-SVP on H to F, and def2-TZVP on heavier atoms without the main groups' f functions, with diffuse functions on N, chalcogens and halogens. Every structure, vibration and energy here is from DFT or beyond. ", "energies": "Final energies are single points by PySCF, in the def2-TZVPD basis with density fitting, in SMD's continuum of water at 25 °C, with SMD18's radii for Br and I and at least 2 Å for each metal. Elements past Kr have def2's scalar-relativistic core potentials, and there is no other relativity, no spin–orbit coupling and no counterpoise correction. The second continuum is C-PCM, with 1.2 times the van der Waals radii (1.32 Å for H, and at least 2.4 Å for metals) and no surface tensions. The values in a vacuum are on the same structures. There most ions with two or more negative charges don't bind their last electrons, which only the basis holds in. CCSD(T) is a composite estimate of its basis limit in a vacuum, with ωB97M-V's solvation energy added: Hartree–Fock in quadruple zeta, MP2's correlation extrapolated from triple and quadruple zeta (both by PySCF), and Psi4's DLPNO-CCSD(T) less its local MP2 in triple zeta, with its normal cut-offs, but for a tight one on pairs and looser ones on triples. The bases are jun-cc-pV(n+d)Z for H, B to F and Al to Cl, cc-pwCVnZ for the d block, and aug-cc-pwCVnZ less its highest diffuse shell for the heavier p block, with core potentials from Cu on. The d block's outer cores and the heavier p block's d shells are correlated, and other cores are frozen. On 14 small reactions of ours, the local approximation was 0.014 eV (0.6% of their mean size) from canonical CCSD(T) on average, and at most 0.04 eV (3%), and bound every complex a little too weakly.", "charges_and_bond_orders": "Charges, Wiberg's bond orders (both in intrinsic atomic orbitals) and frontier levels are ωB97M-V's in SMD. Atoms are numbered by their lines in that point's own structure, and angles are in degrees.", "free_energies": "A free energy adds to each method's energy the zero-point and thermal terms of a rigid rotor and harmonic oscillator, with Grimme's free-rotor entropy for soft modes, at 1 mol/L. Each state is the lowest arrangement that was found for it, with no symmetry number or entropy of conformers, so values are for one bond. Changes of conformer and of hydrogen bonds, the moves of protons away from an intermediate's centre or within the reactants' and products' complexes, and a metal's uptake of water are all taken to be fast.", "barriers_and_rates": "The barrier is the largest rise in free energy along the path, from the separate reactants, their complex, or any intermediate that is reached before that rise's top. B3LYP-D4, with estimated thermal terms, judges which minima off the path are so reached. But where such a minimum seemed deep enough to raise the barrier, and its way in lay within about 30 kJ/mol of that top, ωB97M-V at 25 °C settles it for all methods. Every method's barrier is along the path that is lowest by ωB97M-V, which needn't be its own lowest. Rates are Eyring's, with no tunnelling or recrossing. The continuum is that of pure water at 25 °C at every temperature, which is a rough stand-in for a hot or concentrated bath, and its own entropy is counted in the energy. Bringing molecules together costs a gas's entropy here, so a barrier from the separate reactants probably grows too fast with temperature, by roughly 15 kJ/mol in 100 K, and these rates give no reliable activation energy."}, "known_errors": "These calculations missed their check against measurements, in every method. On 31 measured rates of molecules in water, ωB97M-V's barriers are 13 kJ/mol (17%) off on average, which is over a hundredfold in rate. It orders 49 of 53 clearly different pairs of molecules' rates rightly, but its differences are about as far off as the measured ones are large. Against 19 etch rates of Si, Ge and their compounds, each taken as one site's barrier, it's 27 kJ/mol (30%) off, and orders only 16 of 21 clear pairs rightly, so it doesn't predict selectivities. Its 22 activation energies are 30 kJ/mol (51%) too low on average. No molecule tested an oxidation, fluoride's attack on Si, or any bond of Si or Ge but Si–O, and nothing tested HfO₂, ZrO₂, a low-k film or any III–V compound but AlN. For Si–O bonds, ωB97M-V's barriers are 13 kJ/mol (19%) too high on average for four methylsiloxanes with H₃O⁺ and OH⁻, but 30 (30%) too low against six etch rates of silica. In our own tests, three new searches in place of the one, with an earlier and less thorough way of following them up, moved 102 barriers by 4 kJ/mol (6%) on average, 13 of them by over 10, and by at most 26. Converging and vibrating the structures again in a triple-zeta basis on every atom moved 21 smaller cases' barriers by 1.2 kJ/mol (1.4%) on average, and by at most 4. The forces leave out the grid's response. Adding it, on a finer grid, moved 34 structures' free energies by 0.3 kJ/mol on average (0.4% of a typical barrier), and by at most 3.", "separate_reactants": {"about": "The zero of every level is the cluster alone at 1 mol/L, and the etchant together with its waters at 1 mol/L, each in the continuum.", "cluster": {"centre": "Si6", "centre's_charge": 2.16, "centre's_neighbours": [{"atoms": "Si6–O5", "group": "O(Si), which leaves", "length_ang": 1.58, "bond_order": 0.79, "charge": -1.03, "hydrogen_bonds_accepted": 0}, {"atoms": "Si6–F7", "group": "F", "length_ang": 1.584, "bond_order": 0.66, "charge": -0.57, "hydrogen_bonds_accepted": 0, "angle_from_the_leaving_atom": 112}, {"atoms": "Si6–F8", "group": "F", "length_ang": 1.582, "bond_order": 0.67, "charge": -0.57, "hydrogen_bonds_accepted": 0, "angle_from_the_leaving_atom": 111}, {"atoms": "Si6–F9", "group": "F", "length_ang": 1.584, "bond_order": 0.66, "charge": -0.57, "hydrogen_bonds_accepted": 0, "angle_from_the_leaving_atom": 112}], "highest_filled_eV": -11.769, "lowest_empty_eV": 0.443, "imaginary_modes_counted_as_real_per_cm": ["36i"]}, "etchant_with_its_waters": {"molecules": "H₃PO₄", "highest_filled_eV": -11.412}}, "mechanism": "associative: the centre takes a new group, and the bond breaks afterwards", "lowest_path_found": [{"point": "the reactants' complex", "molecules": "Si₂H₃O₄F₃ + H₃PO₄", "free_energy_at_25_C_kJ_per_mol": {"ωB97M-V": 9.3, "PBE0-D3(BJ)": 7.7, "r²SCAN-D4": 5.2, "LC-ωPBE-D3(BJ)": 9.9, "ωB97M-V in C-PCM": 8.5}, "energy_without_thermal_terms_by_ωB97M-V_kJ_per_mol": -48.9, "centre": "Si6", "centre's_charge": 2.14, "centre's_neighbours": [{"atoms": "Si6–O5", "group": "O(Si), which leaves", "length_ang": 1.581, "bond_order": 0.78, "charge": -1.02, "hydrogen_bonds_accepted": 0}, {"atoms": "Si6–F7", "group": "F", "length_ang": 1.583, "bond_order": 0.66, "charge": -0.56, "hydrogen_bonds_accepted": 0, "angle_from_the_leaving_atom": 113}, {"atoms": "Si6–F8", "group": "F", "length_ang": 1.583, "bond_order": 0.66, "charge": -0.56, "hydrogen_bonds_accepted": 0, "angle_from_the_leaving_atom": 114}, {"atoms": "Si6–F9", "group": "F", "length_ang": 1.586, "bond_order": 0.66, "charge": -0.57, "hydrogen_bonds_accepted": 0, "angle_from_the_leaving_atom": 109}]}, {"point": "saddle 1", "what": "Between the two ends of its descents, Si6–O14 forms.", "unstable_mode_per_cm": "161i", "that_mode_mostly_changes": ["Si6–O14"], "free_energy_at_25_C_kJ_per_mol": {"ωB97M-V": 16.4, "PBE0-D3(BJ)": 18.9, "r²SCAN-D4": 15.5, "LC-ωPBE-D3(BJ)": 17.8, "ωB97M-V in C-PCM": 16.8}, "energy_without_thermal_terms_by_ωB97M-V_kJ_per_mol": -44.8, "centre": "Si6", "centre's_charge": 2.08, "centre's_neighbours": [{"atoms": "Si6–O5", "group": "O(Si), which leaves", "length_ang": 1.608, "bond_order": 0.74, "charge": -1.02, "hydrogen_bonds_accepted": 0}, {"atoms": "Si6–F7", "group": "F", "length_ang": 1.596, "bond_order": 0.64, "charge": -0.57, "hydrogen_bonds_accepted": 0, "angle_from_the_leaving_atom": 119}, {"atoms": "Si6–F8", "group": "F", "length_ang": 1.624, "bond_order": 0.6, "charge": -0.6, "hydrogen_bonds_accepted": 0, "angle_from_the_leaving_atom": 100}, {"atoms": "Si6–F9", "group": "F", "length_ang": 1.6, "bond_order": 0.64, "charge": -0.57, "hydrogen_bonds_accepted": 0, "angle_from_the_leaving_atom": 119}, {"atoms": "Si6–O14", "group": "O(P)", "length_ang": 2.221, "bond_order": 0.24, "charge": -0.99, "hydrogen_bonds_accepted": 0, "angle_from_the_leaving_atom": 84}]}, {"point": "intermediate 1", "what": "an adduct", "molecules": "Si₂H₆PO₈F₃", "free_energy_at_25_C_kJ_per_mol": {"ωB97M-V": 10.4, "PBE0-D3(BJ)": 10.7, "r²SCAN-D4": 8.5, "LC-ωPBE-D3(BJ)": 8.0, "ωB97M-V in C-PCM": 10.6}, "energy_without_thermal_terms_by_ωB97M-V_kJ_per_mol": -50.2, "centre": "Si6", "centre's_charge": 2.04, "centre's_neighbours": [{"atoms": "Si6–O5", "group": "O(Si), which leaves", "length_ang": 1.634, "bond_order": 0.69, "charge": -1.02, "hydrogen_bonds_accepted": 0}, {"atoms": "Si6–F7", "group": "F", "length_ang": 1.617, "bond_order": 0.61, "charge": -0.59, "hydrogen_bonds_accepted": 0, "angle_from_the_leaving_atom": 120}, {"atoms": "Si6–F8", "group": "F", "length_ang": 1.63, "bond_order": 0.6, "charge": -0.59, "hydrogen_bonds_accepted": 0, "angle_from_the_leaving_atom": 120}, {"atoms": "Si6–F9", "group": "F", "length_ang": 1.658, "bond_order": 0.56, "charge": -0.63, "hydrogen_bonds_accepted": 0, "angle_from_the_leaving_atom": 95}, {"atoms": "Si6–O12", "group": "O(P)", "length_ang": 1.88, "bond_order": 0.42, "charge": -0.96, "hydrogen_bonds_accepted": 0, "angle_from_the_leaving_atom": 90}]}, {"point": "saddle 2", "what": "Between the two ends of its descents, H19 moves from O12 to O5.", "unstable_mode_per_cm": "709i", "that_mode_mostly_changes": ["O5–H19", "O12–H19"], "free_energy_at_25_C_kJ_per_mol": {"ωB97M-V": 44.0, "PBE0-D3(BJ)": 40.3, "r²SCAN-D4": 35.2, "LC-ωPBE-D3(BJ)": 38.5, "ωB97M-V in C-PCM": 44.1}, "energy_without_thermal_terms_by_ωB97M-V_kJ_per_mol": -3.3, "note": "By ωB97M-V, with the thermal terms, it lies under a neighbouring minimum, and so is no barrier from that side.", "centre": "Si6", "centre's_charge": 2.05, "centre's_neighbours": [{"atoms": "Si6–O5", "group": "OH(Si), which leaves", "length_ang": 1.823, "bond_order": 0.47, "charge": -0.92, "hydrogen_bonds_accepted": 0}, {"atoms": "Si6–F7", "group": "F", "length_ang": 1.655, "bond_order": 0.57, "charge": -0.62, "hydrogen_bonds_accepted": 0, "angle_from_the_leaving_atom": 178}, {"atoms": "Si6–F8", "group": "F", "length_ang": 1.623, "bond_order": 0.61, "charge": -0.58, "hydrogen_bonds_accepted": 0, "angle_from_the_leaving_atom": 88}, {"atoms": "Si6–F9", "group": "F", "length_ang": 1.617, "bond_order": 0.62, "charge": -0.58, "hydrogen_bonds_accepted": 0, "angle_from_the_leaving_atom": 89}, {"atoms": "Si6–O14", "group": "O(P)", "length_ang": 1.691, "bond_order": 0.61, "charge": -0.96, "hydrogen_bonds_accepted": 0, "angle_from_the_leaving_atom": 89}], "other_changing_bonds": [{"atoms": "O5–H19", "length_ang": 1.203, "bond_order": 0.41}, {"atoms": "O12–H19", "length_ang": 1.212, "bond_order": 0.41}]}, {"point": "intermediate 2", "what": "an adduct", "molecules": "Si₂H₆PO₈F₃", "free_energy_at_25_C_kJ_per_mol": {"ωB97M-V": 45.8, "PBE0-D3(BJ)": 47.7, "r²SCAN-D4": 44.3, "LC-ωPBE-D3(BJ)": 45.0, "ωB97M-V in C-PCM": 48.0}, "energy_without_thermal_terms_by_ωB97M-V_kJ_per_mol": -12.3, "centre": "Si6", "centre's_charge": 2.08, "centre's_neighbours": [{"atoms": "Si6–O5", "group": "OH(Si), which leaves", "length_ang": 1.982, "bond_order": 0.34, "charge": -0.83, "hydrogen_bonds_accepted": 0}, {"atoms": "Si6–F7", "group": "F", "length_ang": 1.632, "bond_order": 0.59, "charge": -0.61, "hydrogen_bonds_accepted": 0, "angle_from_the_leaving_atom": 175}, {"atoms": "Si6–F8", "group": "F", "length_ang": 1.605, "bond_order": 0.64, "charge": -0.58, "hydrogen_bonds_accepted": 0, "angle_from_the_leaving_atom": 83}, {"atoms": "Si6–F9", "group": "F", "length_ang": 1.607, "bond_order": 0.62, "charge": -0.57, "hydrogen_bonds_accepted": 0, "angle_from_the_leaving_atom": 83}, {"atoms": "Si6–O12", "group": "O(P)", "length_ang": 1.643, "bond_order": 0.66, "charge": -0.97, "hydrogen_bonds_accepted": 0, "angle_from_the_leaving_atom": 89}]}, {"point": "saddle 3", "what": "Between the two ends of its descents, Si6–O5 breaks.", "unstable_mode_per_cm": "116i", "that_mode_mostly_changes": ["O5–Si6"], "free_energy_at_25_C_kJ_per_mol": {"ωB97M-V": 56.2, "PBE0-D3(BJ)": 57.9, "r²SCAN-D4": 54.9, "LC-ωPBE-D3(BJ)": 57.4, "ωB97M-V in C-PCM": 59.6}, "energy_without_thermal_terms_by_ωB97M-V_kJ_per_mol": -6.0, "centre": "Si6", "centre's_charge": 2.1, "centre's_neighbours": [{"atoms": "Si6–O5", "group": "OH(Si), which leaves", "length_ang": 2.203, "bond_order": 0.23, "charge": -0.85, "hydrogen_bonds_accepted": 0}, {"atoms": "Si6–F7", "group": "F", "length_ang": 1.59, "bond_order": 0.66, "charge": -0.56, "hydrogen_bonds_accepted": 0, "angle_from_the_leaving_atom": 80}, {"atoms": "Si6–F8", "group": "F", "length_ang": 1.59, "bond_order": 0.66, "charge": -0.56, "hydrogen_bonds_accepted": 0, "angle_from_the_leaving_atom": 82}, {"atoms": "Si6–F9", "group": "F", "length_ang": 1.615, "bond_order": 0.62, "charge": -0.59, "hydrogen_bonds_accepted": 0, "angle_from_the_leaving_atom": 178}, {"atoms": "Si6–O10", "group": "O(P)", "length_ang": 1.626, "bond_order": 0.67, "charge": -0.97, "hydrogen_bonds_accepted": 0, "angle_from_the_leaving_atom": 81}]}, {"point": "the products' complex", "molecules": "SiH₂PO₄F₃ + SiH₄O₄", "free_energy_at_25_C_kJ_per_mol": {"ωB97M-V": 36.4, "PBE0-D3(BJ)": 31.8, "r²SCAN-D4": 30.8, "LC-ωPBE-D3(BJ)": 35.1, "ωB97M-V in C-PCM": 38.7}, "energy_without_thermal_terms_by_ωB97M-V_kJ_per_mol": -21.3, "centre": "Si6", "centre's_charge": 2.16, "centre's_neighbours": [{"atoms": "Si6–O5", "group": "OH(Si), which leaves", "length_ang": 3.261, "bond_order": 0, "charge": -0.87, "hydrogen_bonds_accepted": 1}, {"atoms": "Si6–F7", "group": "F", "length_ang": 1.58, "bond_order": 0.67, "charge": -0.56, "hydrogen_bonds_accepted": 0}, {"atoms": "Si6–F8", "group": "F", "length_ang": 1.577, "bond_order": 0.67, "charge": -0.56, "hydrogen_bonds_accepted": 0}, {"atoms": "Si6–F9", "group": "F", "length_ang": 1.578, "bond_order": 0.67, "charge": -0.56, "hydrogen_bonds_accepted": 0}, {"atoms": "Si6–O14", "group": "O(P)", "length_ang": 1.592, "bond_order": 0.75, "charge": -0.98, "hydrogen_bonds_accepted": 0}], "imaginary_modes_counted_as_real_per_cm": ["18i"]}], "barrier": {"at_25_C_kJ_per_mol": {"ωB97M-V": 56.2, "PBE0-D3(BJ)": 57.9, "r²SCAN-D4": 54.9, "LC-ωPBE-D3(BJ)": 57.4, "ωB97M-V in C-PCM": 59.6}, "range_over_the_methods_kJ_per_mol": 4.7, "that_range_as_percent_of_ωB97M-V's_barrier": 8, "by_ωB97M-V_it_runs": "from the separate reactants to saddle 3", "its_parts_by_ωB97M-V_kJ_per_mol": {"energy_in_a_vacuum": -17.4, "the_continuum": 11.4, "zero_point_energy": 7.9, "thermal_enthalpy": -1.7, "minus_T_times_entropy": 56.0}, "the_same_rise_by_the_structures'_B3LYP-D4_kJ_per_mol": 46.6}, "rates": [{"celsius": 25, "barrier_by_ωB97M-V_kJ_per_mol": 56.2, "log10_of_the_rate_per_second_with_1_mol_per_L_of_etchant": {"ωB97M-V": 3.0, "PBE0-D3(BJ)": 2.7, "r²SCAN-D4": 3.2, "LC-ωPBE-D3(BJ)": 2.7, "ωB97M-V in C-PCM": 2.4}, "log10_of_the_dilute_rate_constant_from_the_separate_reactants_by_ωB97M-V_L_per_mol_s": 3.0}, {"celsius": 80, "barrier_by_ωB97M-V_kJ_per_mol": 66.7, "log10_of_the_rate_per_second_with_1_mol_per_L_of_etchant": {"ωB97M-V": 3.0, "PBE0-D3(BJ)": 2.8, "r²SCAN-D4": 3.2, "LC-ωPBE-D3(BJ)": 2.8, "ωB97M-V in C-PCM": 2.5}}, {"celsius": 160, "barrier_by_ωB97M-V_kJ_per_mol": 81.8, "log10_of_the_rate_per_second_with_1_mol_per_L_of_etchant": {"ωB97M-V": 3.1, "PBE0-D3(BJ)": 2.9, "r²SCAN-D4": 3.2, "LC-ωPBE-D3(BJ)": 2.9, "ωB97M-V in C-PCM": 2.7}}], "net_reaction": {"about": "That bond's reaction with the neutral reagent, between separate molecules in the continuum with no explicit water, each at 1 mol/L but for water, which is pure. Against eight measured equilibria, ωB97M-V's net reactions are 28 kJ/mol (109%) too favourable for the four in which HF replaces a borate's OH, and 6 (47%) off on average for the rest.", "smiles": "O=P(O)(O)O + O[Si](O)(O)O[Si](F)(F)F >> O=P(O)(O)O[Si](F)(F)F + O[Si](O)(O)O", "free_energy_at_25_C_kJ_per_mol": {"ωB97M-V": 23.7, "PBE0-D3(BJ)": 23.8, "r²SCAN-D4": 23.9, "LC-ωPBE-D3(BJ)": 24.0, "CCSD(T)": 24.0, "ωB97M-V in C-PCM": 25.8}, "energy_without_thermal_terms_by_ωB97M-V_kJ_per_mol": 24.8}, "other_saddles_or_held_points": {"about": "These are the structures' own B3LYP-D4 energies, with no thermal terms, above the reactants' complex. None is on the paths above.", "list": [{"between": ["the products' complex", "intermediate 1"], "is_a_saddle": true, "energy_kJ_per_mol": 60.6, "changing_bonds_ang": ["O–Si 1.86", "O–H 1.20", "O–H 1.24"]}]}, "starts_in_the_search": 12297, "series": ["Si–OSi(OH)₃, with OH or F on the centre, in which what changes is the number of F groups on the centre", "SiF–OSi(OH)₃, with F or OSi(OH)₃ on the centre, in which what changes is the number of OSi(OH)₃ groups on the centre", "SiF₃ bound to another Si through O, in which what changes is the group that leaves", "SiF₃ bound to a glass's dopant through O, in which what changes is the group that leaves", "MF₃–OM(OH)₃, in which what changes is the element M", "MF₃–OSi(OH)₃, in which what changes is the element M", "SiF₃–OSi(OH)₃ with each etchant"], "structures_ang": {"the separate cluster": ["O -0.281 1.280 1.276", "Si -0.908 -0.029 0.536", "O -2.305 0.234 -0.246", "O -1.263 -1.268 1.523", "O 0.275 -0.456 -0.522", "Si 1.671 -0.263 -1.237", "F 1.926 1.240 -1.670", "F 1.758 -1.148 -2.545", "F 2.882 -0.685 -0.307", "H -0.795 1.749 1.951", "H -2.367 0.950 -0.896", "H -0.592 -1.604 2.136"], "the reactants' complex": ["O -0.064 2.161 -2.887", "Si -0.063 1.087 -1.677", "O 0.067 -0.422 -2.259", "O -1.410 1.332 -0.766", "O 1.148 1.382 -0.611", "Si 2.250 0.964 0.443", "F 1.667 0.703 1.891", "F 3.090 -0.306 0.009", "F 3.295 2.146 0.605", "O 0.277 -1.482 0.238", "P -0.815 -1.522 1.234", "O -1.528 -0.143 1.469", "O -0.415 -1.998 2.684", "O -1.889 -2.591 0.800", "H 0.553 2.067 -3.629", "H 0.140 -1.088 -1.536", "H -2.279 1.349 -1.197", "H -2.681 -2.668 1.362", "H -1.557 0.456 0.668", "H 0.216 -1.428 3.159"], "saddle 1": ["O 2.456 -0.619 0.098", "Si 1.397 -0.982 -1.080", "O 2.314 -1.709 -2.203", "O 0.157 -1.948 -0.572", "O 0.647 0.335 -1.680", "Si -0.136 1.707 -1.380", "F 0.654 2.930 -0.727", "F -0.234 2.300 -2.889", "F -1.708 1.656 -1.089", "O -0.259 -0.008 2.960", "P -1.021 0.363 1.639", "O -1.683 -0.905 1.011", "O -2.217 1.246 2.143", "O -0.043 1.022 0.730", "H 2.129 -0.078 0.834", "H 1.907 -2.075 -3.003", "H 0.356 -2.859 -0.300", "H -0.771 -0.488 3.637", "H -1.065 -1.400 0.391", "H -2.880 1.510 1.478"], "intermediate 1": ["O 2.750 2.385 0.331", "Si 1.741 1.136 0.100", "O 2.701 -0.161 0.304", "O 1.051 1.174 -1.408", "O 0.483 1.174 1.119", "Si -0.764 0.341 1.767", "F -0.470 -0.853 2.816", "F -2.272 0.561 1.188", "F -1.033 1.434 2.984", "O -2.785 -1.587 -0.720", "P -1.253 -1.316 -0.865", "O -0.573 -0.975 0.439", "O -1.062 -0.219 -1.935", "O -0.669 -2.623 -1.481", "H 2.413 3.293 0.283", "H 2.320 -1.048 0.216", "H 1.629 1.258 -2.184", "H -3.287 -0.914 -0.221", "H -0.685 -3.422 -0.921", "H -0.234 0.362 -1.812"], "saddle 2": ["O 1.233 -2.814 0.143", "Si 1.748 -1.273 0.110", "O 2.362 -0.903 1.567", "O 2.764 -1.116 -1.151", "O 0.508 -0.180 -0.045", "Si -0.356 0.405 -1.540", "F -1.181 0.904 -2.885", "F -0.340 -1.127 -2.076", "F 0.900 1.369 -1.869", "O -3.312 0.648 1.266", "P -1.920 1.260 0.936", "O -0.772 0.725 1.762", "O -2.234 2.767 1.161", "O -1.595 1.012 -0.562", "H 0.906 -3.231 -0.669", "H 3.027 -1.480 1.973", "H 3.144 -0.249 -1.362", "H -3.379 -0.325 1.222", "H -0.014 0.220 0.962", "H -1.490 3.388 1.057"], "intermediate 2": ["O 1.236 1.549 1.064", "Si -0.054 2.055 0.240", "O -1.389 2.421 1.083", "O 0.334 3.301 -0.716", "O -0.620 0.714 -0.645", "Si 0.355 -0.558 -1.810", "F 1.149 -1.513 -2.869", "F -1.029 -0.584 -2.623", "F 1.408 0.650 -1.919", "O -1.408 -1.987 0.906", "P 0.163 -1.884 0.958", "O 0.505 -1.587 -0.537", "O 0.753 -3.312 1.248", "O 0.712 -0.920 1.931", "H 1.157 0.656 1.493", "H -1.451 3.242 1.594", "H 1.183 3.312 -1.184", "H -1.852 -2.110 1.765", "H -1.588 0.593 -0.658", "H 0.437 -4.038 0.679"], "saddle 3": ["O 0.514 1.001 -3.185", "Si 0.057 0.622 -1.680", "O -0.930 1.752 -1.079", "O -0.699 -0.827 -1.520", "O 1.491 0.489 -0.842", "Si 1.830 -0.505 1.095", "F 2.933 0.637 1.171", "F 2.133 -1.742 0.143", "F 2.133 -1.217 2.513", "O 0.275 -0.076 1.306", "P -1.149 -0.452 1.865", "O -1.692 -1.560 0.897", "O -1.875 0.913 1.496", "O -1.219 -0.855 3.272", "H -0.134 1.258 -3.858", "H -1.354 1.623 -0.207", "H -1.484 -1.387 -0.062", "H 2.266 0.984 -1.160", "H -0.273 -1.622 -1.881", "H -2.823 0.961 1.716"], "the products' complex": ["O -1.558 -3.084 0.024", "Si -1.007 -1.664 -0.540", "O -1.025 -1.882 -2.147", "O -1.880 -0.369 -0.027", "O 0.471 -1.244 0.055", "Si 1.667 1.551 -1.125", "F 0.445 1.071 -2.003", "F 2.779 0.432 -1.154", "F 2.273 2.832 -1.820", "O 0.909 0.274 2.211", "P 0.483 1.713 1.756", "O 0.839 2.754 2.722", "O -1.036 1.709 1.392", "O 1.236 1.929 0.360", "H -1.626 -3.225 0.981", "H -0.762 -1.157 -2.734", "H -2.840 -0.344 -0.170", "H 0.776 -0.433 1.519", "H 1.240 -1.802 -0.146", "H -1.383 0.940 0.847"]}, "run_times": ["search by a learned potential (OrbMol-v2) plus a model of solvation, 3 runs (11 to 20 atoms): 78 to 971 s each on 16 vCPUs (Intel Xeon).", "convergence of saddles, with the descents to their ends, by B3LYP-D4 in C-PCM water, in PySCF, 4 runs (20 atoms): 569 to 1,003 s each on 8 vCPUs (AMD EPYC).", "relaxation of the lowest candidates by B3LYP-D4 in C-PCM water, in PySCF, 5 runs (20 atoms): 59 to 512 s each on 8 vCPUs (AMD EPYC, Intel Xeon).", "vibrations by B3LYP-D4 in C-PCM water, in PySCF, 9 runs (11 to 20 atoms): 85 to 1,083 s each on 16 vCPUs (AMD EPYC).", "def2-TZVPD single points in PySCF, in four functionals in SMD water, and in ωB97M-V also in C-PCM and a vacuum, 12 runs (8 to 20 atoms): 118 to 1,201 s each on 4 vCPUs (AMD EPYC, Intel Xeon).", "relaxation of the lowest candidates by B3LYP-D4 in C-PCM water, in PySCF, 4 runs (8 to 12 atoms): 57 to 437 s each on 4 vCPUs (AMD EPYC).", "search by a learned potential (OrbMol-v2) plus a model of solvation, 2 runs (8 to 9 atoms): 161 to 208 s each on 4 vCPUs (AMD EPYC).", "vibrations by B3LYP-D4 in C-PCM water, in PySCF, 2 runs (8 to 9 atoms): 62 to 79 s each on 4 vCPUs (AMD EPYC)."]}